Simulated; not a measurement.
{"step": "Si–Si + H₂ → Si–H + H–Si", "site": "a vacancy of O", "place": "2.5 Å into the amorphous SiO₂ from interface 1, monolayer MoS₂ under amorphous SiO₂", "stack": "amorphous SiO₂ on monolayer MoS₂", "series": ["the reactions of one O vacancy (at O149, a vacancy of O) in a stack of amorphous SiO₂ on monolayer MoS₂, by the reagent", "the step Si–Si + H₂ → Si–H + H–Si, at the O vacancy of amorphous SiO₂ in a stack of amorphous SiO₂ on monolayer MoS₂, by its depth at interface 1, monolayer MoS₂ under amorphous SiO₂"], "model": "The clean cell has 183 atoms and is 12.7 × 11.0 Å in the plane. It repeats 6 Å of monolayer MoS₂ and 16 Å of amorphous SiO₂, with no vacuum. The periodic stack alternates unstrained monolayer MoS₂ with amorphous SiO₂, whose outermost O atoms are 14 Å apart, across van der Waals gaps. The oxide's faces have 2.9 hydroxyl groups per nm². The oxide was melted and quenched alone, between flat walls, on the learned potential NEP89, and then annealed on the learned potential PET-MAD, while a restraint kept the film from polarising along the normal. This one was chosen from 8 that r²SCAN+rVV10 relaxed, by their energies, gaps, built-in fields and odd coordinations. r²SCAN+rVV10 aged it by keeping whichever of 84 local disturbances lowered it, and relaxed its atoms and its period. It is one model of many possible local structures.", "method": "Plane-wave PAW DFT in our DFT code, with waves that fade out about a cutoff of 510 eV and end at 561, the one k-point (¼, ¼, ¼) and 0.01 eV of Gaussian smearing. A model of springs sketched routes for this step, with its possible partners and the sides from which they meet. A learned potential followed those, and proposed 4 routes. The meta-GGA r²SCAN took a single point at each one's top, and relaxed the ends of the lowest 3, with all atoms free in a fixed lattice. It ran a climbing-image nudged elastic band of five inner images on 2 of them, and the one with about the lowest top is given, with a preference for the named bonds and for low ends. The screened hybrid HSE06 then relaxed that route's ends and band again. The values in the double range-separated hybrid HISS are single points on HSE06's structures. The values in the GGA RPBE are single points on r²SCAN's structures. In this stack r²SCAN has rVV10 and HSE06 has D3(BJ), and the others have no dispersion. The periodic images of each stage's fitted dipole are removed by this study's own model of layered dielectrics. In the model that corrects for periodic images, the sheet has its bulk crystal's permittivities over one layer's spacing, and a further 0.6 Å of vacuum, with smoothed edges, parts it from the insulator on each side. That width was fitted to the far atoms' potentials in 58 charged states of such stacks with glasses, and in five with h-BN. Every functional's start, top and end were solved with a search for lower electronic states. This is one step at one site of one model, and another mechanism can be lower. The energies have no vibrations, tunnelling or temperature.", "known_errors": "Against 10 measured activation energies of H₂'s reaction with dangling bonds and of the H's loss, with zero-point terms, HSE06 was 0.35 eV off on average (16% of their size). That missed our marks, but beat predicting no change between like cases. The others' mean misses were: HISS 0.36 eV (17%), r²SCAN 0.39 eV (18%). At the Si and Ge of a channel, its barriers counted from H₂ in the gas were on average 0.33 eV too low (21%), and its energies to free an H atom 0.48 eV too high (18%). Some of the measured barriers count from H₂ dissolved in the oxide, which could move that first error by 0.1 eV (6%) either way. Those are all in Si, SiGe, SiC or SiO₂, and no other material's, passivant's or step's energy was checked. In 162 cases drawn at random, a wider search from another seed found a top over 0.1 eV lower in r²SCAN for 11, by up to 1.05 eV (65% of its barrier). In 124 cases, VASP's r²SCAN barrier on the same structures differed by 0.01 eV on average (0.9%). A site alone was relaxed once from the clean stack's structure, with no search for lower forms. ", "notes": ["In HSE06 the program warned that an end may lie above its minimum, which would make the barrier from it too low."], "conventions": "The reaction energy is the end's less the start's. Each is this route's own local minimum, with the reactants or the products side by side, and their lowest form can lie well under it. Atoms keep their numbers in the clean stack, but for added ones and the site's own H, which follow those, and z runs across the layers. Each near atom is given in one periodic image, so a bond may cross the cell's edge. An IAO charge is an atom's charge in our DFT code's intrinsic atomic orbitals.", "bonds_in_HSE06": {"broken": ["Si71–Si75", "H184–H185"], "formed": ["Si71–H185", "Si75–H184"]}, "barrier_eV": {"HSE06": 1.94, "HISS": 2.11, "r²SCAN": 1.88, "RPBE": 2.11}, "reverse_barrier_eV": {"HSE06": 3.51, "HISS": 3.77, "r²SCAN": 3.45, "RPBE": 3.33}, "reaction_energy_eV": {"HSE06": -1.56, "HISS": -1.66, "r²SCAN": -1.57, "RPBE": -1.22}, "eV over the neutral site alone and H₂ in the gas": {"start": {"HSE06": -0.18, "HISS": -0.05, "r²SCAN": -0.13, "RPBE": 0.01}, "top": {"HSE06": 1.77, "HISS": 2.05, "r²SCAN": 1.75, "RPBE": 2.12}, "end": {"HSE06": -1.74, "HISS": -1.71, "r²SCAN": -1.7, "RPBE": -1.21}}, "agreement_of_the_functionals": {"spread_of_the_barrier": "0.23 eV, or 12% of HSE06's barrier", "all_give_the_reaction_energy_one_sign": true}, "paths": {"HSE06": {"distance_along_it_angstrom": [0.0, 3.84, 6.34, 9.59, 13.0, 15.85, 18.31], "uncorrected_energy_eV": [0.0, 0.03, 0.17, 1.94, -1.48, -1.54, -1.56], "lengths_angstrom": {"Si71–Si75": [2.35, 2.35, 2.35, 2.67, 3.65, 3.85, 3.86], "Si71–H185": [5.29, 3.32, 2.97, 2.02, 1.47, 1.47, 1.47], "Si75–H184": [5.53, 3.65, 3.21, 1.69, 1.47, 1.47, 1.47], "H184–H185": [0.75, 0.75, 0.74, 1.04, 2.4, 2.99, 3.04]}}, "r²SCAN": {"distance_along_it_angstrom": [0.0, 3.9, 6.71, 9.56, 13.15, 16.87, 18.63], "uncorrected_energy_eV": [0.0, 0.02, 0.3, 1.88, -1.49, -1.55, -1.56], "lengths_angstrom": {"Si71–Si75": [2.36, 2.36, 2.36, 2.68, 3.69, 3.81, 3.84], "Si71–H185": [5.23, 3.26, 2.79, 2.04, 1.47, 1.47, 1.47], "Si75–H184": [5.53, 3.69, 3.08, 1.7, 1.47, 1.47, 1.47], "H184–H185": [0.75, 0.75, 0.74, 1.05, 2.49, 2.86, 2.95]}}}, "hydrogen's_vibrations_in_r²SCAN": {"moving_atoms_with_all_others_held": ["H184", "H185"], "harmonic_modes_per_cm": {"start": [63, 157, 208, 210, 448, 4338], "top": ["1186i", 719, 1063, 1162, 1650, 1909], "end": [810, 822, 838, 851, 2241, 2253], "H₂ in the gas": [4437]}, "zero_point_energy_to_add_eV": {"barrier": {"H": 0.067, "D": 0.047}, "top_over_H₂_in_the_gas": {"H": 0.13, "D": 0.09}, "reverse_barrier": {"H": -0.081, "D": -0.058}, "reaction_energy": {"H": 0.148, "D": 0.105}}}, "rates": {"about": "Estimates as (kT/h) exp(−barrier/kT), with any zero-point term above, and with no entropy or tunnelling. They are for atoms that already lie as at that end, so the supply of a reactant isn't in them. A barrier under 0.15 eV has none, nor has a path with no top between its ends, or an end that is held or that lies over a dip. The isotope ratio is from the harmonic partition functions of the modes above. An error of 0.1 eV is a factor of 18 at 125 °C, and of 6 at 400 °C.", "forward at 125 °C": {"log10_per_second": {"HSE06": -12.5, "HISS": -14.6, "r²SCAN": -11.7, "RPBE": -14.6}, "spread_in_decades": 2.9, "rate_over_that_with_D_for_every_moving_H": 1.6}, "forward at 400 °C": {"log10_per_second": {"HSE06": -1.9, "HISS": -3.2, "r²SCAN": -1.4, "RPBE": -3.2}, "spread_in_decades": 1.8, "rate_over_that_with_D_for_every_moving_H": 1.8}, "reverse at 125 °C": {"log10_per_second": {"HSE06": -30.5, "HISS": -33.8, "r²SCAN": -29.7, "RPBE": -28.2}, "spread_in_decades": 5.6, "rate_over_that_with_D_for_every_moving_H": 2.2}, "reverse at 400 °C": {"log10_per_second": {"HSE06": -12.5, "HISS": -14.5, "r²SCAN": -12.1, "RPBE": -11.2}, "spread_in_decades": 3.3, "rate_over_that_with_D_for_every_moving_H": 1.8}}, "electrons_in_HSE06": {"gap of monolayer MoS₂, eV": 2.12, "start": {"iao_charges": {"H184": -0.01, "H185": 0.01, "Si71": 1.36, "Si75": 1.38}, "localised orbitals over the valence edge of monolayer MoS₂": [{"eV": -1.65, "spin": "both", "filling": 1.0, "largest_shares": {"Si71": 0.19, "Si75": 0.19, "O141": 0.09, "O136": 0.07}}]}, "top": {"iao_charges": {"H184": -0.16, "H185": 0.05, "Si71": 1.32, "Si75": 1.53}, "localised orbitals over the valence edge of monolayer MoS₂": [{"eV": -0.18, "spin": "both", "filling": 1.0, "largest_shares": {"H184": 0.08, "Si71": 0.06, "H185": 0.06, "Mo45": 0.04}}, {"eV": 0.05, "spin": "both", "filling": 1.0, "largest_shares": {"H184": 0.11, "Si71": 0.09, "H185": 0.07, "Mo41": 0.05}}]}, "end": {"iao_charges": {"H184": -0.18, "H185": -0.18, "Si71": 1.57, "Si75": 1.54}}}, "ends_in_HSE06": {"start": [{"atom": "H184", "bonds_angstrom": {"H185": 0.748}}, {"atom": "H185", "bonds_angstrom": {"H184": 0.748}}, {"atom": "Si71", "bonds_angstrom": {"O106": 1.618, "O136": 1.648, "O141": 1.662, "Si75": 2.352}, "bond_angles_degrees": [88.2, 101.4, 107.2, 107.7, 109.9, 138.2]}, {"atom": "Si75", "bonds_angstrom": {"O163": 1.615, "O124": 1.633, "O98": 1.658, "Si71": 2.352}, "bond_angles_degrees": [86.6, 105.0, 108.6, 109.8, 113.0, 129.1]}], "end": [{"atom": "H184", "bonds_angstrom": {"Si75": 1.467}}, {"atom": "H185", "bonds_angstrom": {"Si71": 1.468}}, {"atom": "Si71", "bonds_angstrom": {"H185": 1.468, "O106": 1.605, "O136": 1.635, "O141": 1.641}, "bond_angles_degrees": [107.1, 108.5, 109.1, 109.9, 110.3, 112.0]}, {"atom": "Si75", "bonds_angstrom": {"H184": 1.467, "O163": 1.617, "O124": 1.631, "O98": 1.632}, "bond_angles_degrees": [105.3, 107.2, 108.4, 110.5, 112.1, 113.1]}]}, "near_atoms_in_HSE06_angstrom": {"start": {"H185": [0.52, 4.66, 0.73], "H184": [0.5, 4.88, 0.02], "Si75": [-1.45, -0.25, 0.72], "Si71": [0.63, -0.52, 1.79], "O163": [-1.64, -1.45, -0.34], "O124": [-2.21, 1.13, 0.28], "O98": [-2.13, -0.67, 2.17], "O106": [2.18, -0.72, 1.37], "O141": [0.09, -1.98, 2.36], "S10": [1.66, 0.14, -2.83], "O136": [0.51, 0.58, 3.01], "H178": [-2.5, -1.82, -0.54], "S4": [-1.51, 0.15, -2.86], "O156": [-1.47, 2.27, 2.44], "Si53": [-1.41, -1.85, 3.02], "Si60": [-2.54, 2.4, 1.23], "S13": [0.07, 2.88, -2.83], "Si56": [-0.19, 1.99, 3.36], "H177": [-1.4, 4.06, 0.27], "O93": [-2.31, 3.81, 0.45], "Si67": [3.65, -1.05, 2.02], "O128": [0.88, 3.16, 3.05], "O100": [-2.35, -3.16, 2.99], "O132": [-1.12, -1.44, 4.57], "O152": [-4.09, 2.41, 1.69], "S30": [-3.11, -2.61, -2.84], "O134": [3.51, -1.35, 3.6], "S33": [-4.68, 0.13, -2.83], "O148": [-4.43, -1.69, 3.68], "S27": [1.66, -5.36, -2.83], "S15": [-1.52, -5.36, -2.82], "O101": [2.87, 4.78, 3.27]}, "top, those over 0.1 Å from the start": {"H185": [0.0, 0.0, 0.0], "H184": [-0.58, 0.14, -0.85], "Si75": [-1.5, -0.23, 0.51], "Si71": [0.83, -0.45, 1.79], "O163": [-1.94, -1.58, -0.27], "O98": [-1.88, -0.53, 2.11], "O106": [2.41, -0.65, 1.47], "O141": [0.27, -1.91, 2.35], "S10": [1.24, -0.09, -2.82], "O136": [0.62, 0.67, 2.98], "H178": [-2.4, -2.28, 0.21], "S4": [-1.96, -0.08, -2.85], "O156": [-1.38, 2.36, 2.38], "Si53": [-1.22, -1.72, 2.99], "S13": [-0.36, 2.66, -2.8], "Si56": [-0.1, 2.08, 3.32], "H177": [-1.55, 3.87, -0.22], "Si67": [3.88, -0.92, 2.11], "O128": [0.97, 3.26, 3.03], "O100": [-2.21, -3.0, 2.94], "O132": [-0.95, -1.33, 4.54], "O152": [-4.02, 2.51, 1.79], "S30": [-3.53, -2.82, -2.82], "O134": [3.73, -1.18, 3.71], "S33": [-5.11, -0.09, -2.82], "O148": [-4.27, -1.51, 3.68], "S27": [1.24, -5.57, -2.8], "S15": [-1.94, -5.57, -2.8], "O101": [2.92, 4.92, 3.34]}, "end, those over 0.1 Å from the start": {"H185": [0.31, 0.1, 0.29], "H184": [-2.34, -1.26, -0.31], "Si75": [-3.0, -0.38, 0.66], "Si71": [0.74, -0.44, 1.58], "O163": [-4.58, -0.71, 0.81], "O124": [-2.72, 1.17, 0.23], "O98": [-2.33, -0.54, 2.14], "O106": [2.31, -0.77, 1.5], "O141": [-0.08, -1.81, 1.94], "S10": [1.68, 0.02, -2.74], "O136": [0.4, 0.64, 2.77], "H178": [-5.14, -0.68, 0.04], "S4": [-1.48, 0.02, -2.74], "O156": [-1.53, 2.37, 2.24], "Si53": [-1.45, -1.72, 2.81], "Si60": [-2.73, 2.48, 1.17], "S13": [0.09, 2.76, -2.73], "Si56": [-0.27, 2.05, 3.17], "H177": [-1.6, 3.99, -0.04], "O93": [-2.49, 3.84, 0.29], "Si67": [3.78, -1.04, 2.09], "O128": [0.84, 3.21, 2.94], "O100": [-2.37, -3.05, 2.86], "O132": [-1.0, -1.38, 4.33], "O152": [-4.2, 2.58, 1.82], "S30": [-3.08, -2.74, -2.73], "O134": [3.67, -1.37, 3.67], "S33": [-4.66, 0.01, -2.74], "S27": [1.68, -5.48, -2.74], "S15": [-1.5, -5.48, -2.73]}}, "other_routes_in_r²SCAN": ["Its top lies 0.02 eV over the given one's."], "run_times": ["r²SCAN relaxation in our DFT code (183 atoms): 63 s on 16 vCPUs (AMD EPYC).", "r²SCAN single point with a search for lower states in our DFT code, 5 runs (182 to 184 atoms): 199 to 749 s each on 16 vCPUs (AMD EPYC, AMD EPYC 9755, AMD EPYC 9R45, Intel Xeon).", "sketches of the reaction's routes from a model of springs: 4 s on 2 vCPUs (Intel Xeon).", "searches for saddles and their ends with a learned potential, and not DFT (184 atoms): 46 s on one shared H100.", "r²SCAN single point in our DFT code, 4 runs (184 atoms): 31 to 121 s each on 16 vCPUs (AMD EPYC, Intel Xeon).", "r²SCAN relaxation of a reaction's end in our DFT code, 7 runs (182 to 184 atoms): 67 to 395 s each on 16 vCPUs (AMD EPYC, AMD EPYC 9755, AMD EPYC 9R45, Intel Xeon 6975P-C, Intel Xeon Platinum 8375C).", "r²SCAN elastic band in our DFT code, 2 runs (184 atoms): 2,312 to 2,601 s each on 16 vCPUs (Intel Xeon).", "HSE06 relaxation in our DFT code (183 atoms): 453 s on 16 vCPUs (AMD EPYC).", "HSE06 single point with a search for lower states in our DFT code, 5 runs (182 to 184 atoms): 909 to 2,244 s each on 16 vCPUs (AMD EPYC, Intel Xeon).", "HSE06 relaxation of a reaction's end in our DFT code, 3 runs (182 to 184 atoms): 383 to 1,059 s each on 16 vCPUs (Intel Xeon).", "HSE06 elastic band in our DFT code (184 atoms): 7,036 s on 16 vCPUs (Intel Xeon).", "HISS single point with a search for lower states in our DFT code, 5 runs (182 to 184 atoms): 1,029 to 2,722 s each on 16 vCPUs (AMD EPYC, Intel Xeon).", "RPBE single point with a search for lower states in our DFT code, 5 runs (182 to 184 atoms): 52 to 119 s each on 16 vCPUs (AMD EPYC, AMD EPYC 9755, AMD EPYC 9R45, Intel Xeon).", "r²SCAN displacements of hydrogen in our DFT code, 3 runs (184 atoms): 219 to 390 s each on 16 vCPUs (AMD EPYC, Intel Xeon)."]}